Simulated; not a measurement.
{"material": "amorphous Si₂Y₂O₇ on 4H-SiC", "family": "amorphous insulators on GaN and silicon carbide", "design": {"channel": "4H-SiC", "host": "Y", "guest": "Si", "share": 0.5, "nitrogen": 0}, "what": "one cell of amorphous Si₂Y₂O₇", "formula": "Y20O70Si20", "method": "Quenched from the melt with the learned potential PET-MAD, which also gave the vibrations, and relaxed with its cell in r²SCAN (our DFT code). The gap with vibrations is from one snapshot, so its difference from the gap at rest is noisy. A gap is at Γ. It passes over one filled level for every 20 anions, and up to as many empty ones that are spread over fewer than ten atoms. The optical permittivity is from r²SCAN in VASP.", "check_against_measurements": {"summary": "Barriers for holes were compared with 18 photoemission values from three groups, mostly of simple oxides on GaN. A change of insulator within one group's values was 0.63 eV off, against 1.03 eV for predicting no change, but among the metal oxides alone it was hardly better than predicting no change. Barriers for electrons failed the same check (1.6 eV off, no better than no change), and oxynitrides, the interface's own dipole and the other properties are unchecked.", "properties": {"barrier for holes": {"bar": "missed, with an error in a change of 0.63 eV, where 0.5 was allowed and predicting no change gives 1.03", "least_change_taken_as_resolved": "0.65 eV"}}, "failed": {"barrier for electrons": "an error in a change of 1.63 eV, against a bar of 0.50 and 1.60 for predicting no change"}}, "known_limit": "Against 12 measured cases on GaN and SiC, ten of this method's conduction edges were within about 0.8 eV, as often high as low. MgO's was about 3 eV too low, and that of an oxide of Al and Ti 1.5 eV too high. So a change in the barrier for electrons between insulators was no better than predicting none.", "caveats": ["By our own rule, a cell is partly crystallised if its cations' strongest Bragg peak is over half a perfect crystal's. Glassy ones have 0.15 to 0.4 of it, and some lie between.", "The hybrid's gaps of these glasses can miss those of real films by about 2 eV either way. Silica's is 9.9 eV against a measured 8.9 (Afanas'ev and Stesmans, 2000), and MgO's barriers on GaN are 2.3 eV for holes and 0.1 for electrons, against a measured 1.2 and 2.8 (Supardan and colleagues, 2019)."], "quench_ps": 13.8, "partly_crystallised": false, "density_g_cm3": 3.764, "optical_permittivity_zz": 2.964, "gap_ev": {"r2scan": 4.839, "hse06": 5.887, "dielectric_dependent_pbe0": 7.452, "dielectric_dependent_pbe0_with_vibrations": 7.019}, "cations": {"Si": {"anions_around": 4.0, "median_bond_angstrom": 1.631}, "Y": {"anions_around": 6.65, "median_bond_angstrom": 2.329}}, "largest_force_left_ev_angstrom": 0.06, "structure_from_learned_potential": {"lattice_angstrom": [[11.56, 0.0, 0.0], [0.0, 11.56, 0.0], [0.0, 0.0, 11.56]], "sites_fractional": [["Si", 0.3966, 0.9995, 0.428], ["O", 0.3513, 0.011, 0.7337], ["O", 0.806, 0.7644, 0.9067], ["Y", 0.7486, 0.0691, 0.1572], ["O", 0.8758, 0.1188, 0.3029], ["Y", 0.5114, 0.2496, 0.3632], ["O", 0.1887, 0.9177, 0.8468], ["O", 0.1836, 0.7045, 0.0859], ["Y", 0.0244, 0.2585, 0.2754], ["O", 0.2281, 0.2048, 0.6924], ["O", 0.0629, 0.8126, 0.2513], ["O", 0.6239, 0.375, 0.035], ["O", 0.8684, 0.6001, 0.7534], ["Y", 0.0951, 0.5152, 0.1416], ["O", 0.9848, 0.0205, 0.7115], ["Si", 0.8378, 0.7716, 0.0473], ["O", 0.5695, 0.7592, 0.0068], ["Y", 0.0517, 0.3016, 0.6236], ["O", 0.5967, 0.9605, 0.7414], ["O", 0.6121, 0.6671, 0.2957], ["Y", 0.3513, 0.3743, 0.6383], ["O", 0.1846, 0.379, 0.519], ["O", 0.6186, 0.2614, 0.8228], ["Y", 0.8288, 0.4543, 0.0371], ["O", 0.2829, 0.5552, 0.6465], ["Si", 0.3319, 0.1198, 0.6491], ["O", 0.7605, 0.8846, 0.0832], ["Si", 0.073, 0.0643, 0.0784], ["O", 0.1504, 0.9408, 0.0883], ["Y", 0.5367, 0.7899, 0.6558], ["O", 0.9683, 0.3777, 0.157], ["O", 0.0932, 0.3626, 0.7945], ["Y", 0.5588, 0.4451, 0.8694], ["Si", 0.6376, 0.4071, 0.5648], ["Y", 0.484, 0.5651, 0.3811], ["O", 0.699, 0.8357, 0.5081], ["Si", 0.0085, 0.7216, 0.3431], ["Si", 0.7403, 0.2162, 0.8754], ["O", 0.8181, 0.6288, 0.5301], ["O", 0.5343, 0.4355, 0.6565], ["O", 0.9444, 0.2256, 0.481], ["O", 0.7562, 0.0605, 0.4964], ["Si", 0.3122, 0.985, 0.8665], ["O", 0.6757, 0.9542, 0.3066], ["O", 0.9054, 0.8326, 0.6061], ["Y", 0.1992, 0.2531, 0.8977], ["Si", 0.0969, 0.8095, 0.1147], ["O", 0.8002, 0.6626, 0.1249], ["O", 0.9779, 0.0031, 0.4795], ["O", 0.4237, 0.5294, 0.0036], ["Si", 0.3135, 0.4778, 0.9395], ["Si", 0.8861, 0.1046, 0.4406], ["O", 0.4545, 0.69, 0.5207], ["Si", 0.9998, 0.9387, 0.6026], ["O", 0.9817, 0.4783, 0.6181], ["O", 0.9752, 0.8028, 0.0429], ["Si", 0.7584, 0.6595, 0.8249], ["O", 0.174, 0.3842, 0.2921], ["O", 0.281, 0.5641, 0.3846], ["O", 0.2904, 0.7684, 0.7054], ["O", 0.4058, 0.8257, 0.167], ["Y", 0.6088, 0.9257, 0.9311], ["Y", 0.0516, 0.5486, 0.8151], ["O", 0.1333, 0.1495, 0.1692], ["O", 0.6405, 0.4854, 0.4493], ["O", 0.557, 0.0029, 0.0986], ["O", 0.9884, 0.5422, 0.9855], ["O", 0.0788, 0.1171, 0.9449], ["Y", 0.7766, 0.5846, 0.31], ["Si", 0.6677, 0.9601, 0.4424], ["O", 0.4584, 0.6515, 0.7896], ["O", 0.5356, 0.995, 0.4893], ["O", 0.4028, 0.8974, 0.9258], ["O", 0.4456, 0.2002, 0.6488], ["O", 0.7598, 0.4314, 0.6334], ["Y", 0.3762, 0.0029, 0.1316], ["O", 0.8735, 0.7705, 0.3785], ["Si", 0.1626, 0.8279, 0.742], ["Si", 0.8563, 0.5325, 0.6291], ["O", 0.5129, 0.4022, 0.248], ["Si", 0.2484, 0.4275, 0.402], ["O", 0.1322, 0.887, 0.616], ["Si", 0.3283, 0.6356, 0.7482], ["O", 0.3175, 0.0755, 0.5174], ["O", 0.7405, 0.4327, 0.2124], ["O", 0.381, 0.3746, 0.4353], ["O", 0.7314, 0.0957, 0.9561], ["Y", 0.2639, 0.7246, 0.4965], ["O", 0.3424, 0.8762, 0.414], ["O", 0.3585, 0.3857, 0.8413], ["Y", 0.3885, 0.7235, 0.0111], ["O", 0.9802, 0.5988, 0.2817], ["O", 0.6272, 0.2726, 0.5199], ["O", 0.711, 0.5515, 0.8982], ["O", 0.834, 0.2987, 0.933], ["Y", 0.6286, 0.1323, 0.6665], ["O", 0.4149, 0.0809, 0.3143], ["O", 0.3127, 0.0964, 0.9503], ["Si", 0.6249, 0.361, 0.1729], ["O", 0.0766, 0.7301, 0.7767], ["O", 0.6816, 0.7102, 0.724], ["Si", 0.8268, 0.7693, 0.5123], ["O", 0.8008, 0.1554, 0.7604], ["O", 0.0828, 0.7145, 0.4566], ["O", 0.2553, 0.5922, 0.8676], ["Y", 0.9149, 0.0473, 0.8794], ["O", 0.9346, 0.046, 0.0833], ["O", 0.2156, 0.415, 0.0142], ["Y", 0.598, 0.8141, 0.1833], ["O", 0.6395, 0.2259, 0.2184]]}, "structure_after_r2scan": {"lattice_angstrom": [[11.501, -0.026, 0.016], [-0.026, 11.5, 0.183], [0.016, 0.183, 11.543]], "sites_fractional": [["Si", 0.3955, 0.9995, 0.4248], ["O", 0.3519, 0.0037, 0.7278], ["O", 0.8075, 0.7721, 0.9018], ["Y", 0.7487, 0.074, 0.1552], ["O", 0.8768, 0.1232, 0.3005], ["Y", 0.5063, 0.248, 0.3703], ["O", 0.1884, 0.9136, 0.8465], ["O", 0.1828, 0.7085, 0.0905], ["Y", 0.0309, 0.253, 0.2669], ["O", 0.2259, 0.1975, 0.6871], ["O", 0.0535, 0.8165, 0.2466], ["O", 0.6201, 0.3721, 0.0368], ["O", 0.8688, 0.6005, 0.7568], ["Y", 0.0947, 0.5191, 0.1449], ["O", 0.9818, 0.0139, 0.7047], ["Si", 0.8398, 0.7753, 0.0435], ["O", 0.5705, 0.7603, 0.0091], ["Y", 0.0482, 0.2906, 0.6324], ["O", 0.6003, 0.9612, 0.7403], ["O", 0.6119, 0.6651, 0.2951], ["Y", 0.3402, 0.3718, 0.6488], ["O", 0.178, 0.3801, 0.5247], ["O", 0.6276, 0.2631, 0.8187], ["Y", 0.8274, 0.4602, 0.0387], ["O", 0.277, 0.5565, 0.6531], ["Si", 0.3333, 0.1184, 0.6458], ["O", 0.7625, 0.8876, 0.0785], ["Si", 0.0723, 0.0666, 0.0647], ["O", 0.1528, 0.9464, 0.0885], ["Y", 0.5337, 0.791, 0.6545], ["O", 0.9664, 0.3804, 0.1614], ["O", 0.1113, 0.3618, 0.7947], ["Y", 0.5609, 0.444, 0.8675], ["Si", 0.6329, 0.4078, 0.569], ["Y", 0.4815, 0.565, 0.3851], ["O", 0.6967, 0.8342, 0.5074], ["Si", 0.0043, 0.723, 0.3428], ["Si", 0.7522, 0.2212, 0.8714], ["O", 0.8179, 0.6247, 0.5331], ["O", 0.5255, 0.4346, 0.6555], ["O", 0.9473, 0.2229, 0.4814], ["O", 0.7565, 0.0598, 0.4942], ["Si", 0.3118, 0.9832, 0.8625], ["O", 0.6772, 0.955, 0.3045], ["O", 0.9057, 0.8272, 0.6035], ["Y", 0.1951, 0.2526, 0.9193], ["Si", 0.0958, 0.8144, 0.1127], ["O", 0.806, 0.6634, 0.1223], ["O", 0.9788, 0.9994, 0.4726], ["O", 0.4267, 0.5302, 0.0104], ["Si", 0.3166, 0.4766, 0.9484], ["Si", 0.8874, 0.1047, 0.4385], ["O", 0.4535, 0.6899, 0.5212], ["Si", 0.0007, 0.9337, 0.5974], ["O", 0.9755, 0.4684, 0.6293], ["O", 0.9777, 0.8119, 0.0329], ["Si", 0.7593, 0.6647, 0.8238], ["O", 0.1745, 0.3814, 0.2953], ["O", 0.2774, 0.5639, 0.3862], ["O", 0.2957, 0.7691, 0.7082], ["O", 0.4075, 0.8264, 0.17], ["Y", 0.6087, 0.9277, 0.9298], ["Y", 0.0548, 0.5436, 0.8132], ["O", 0.1393, 0.1685, 0.1309], ["O", 0.6416, 0.4883, 0.4523], ["O", 0.5593, 0.0058, 0.0945], ["O", 0.9921, 0.5431, 0.9855], ["O", 0.0712, 0.106, 0.9258], ["Y", 0.7747, 0.5795, 0.3132], ["Si", 0.6679, 0.9605, 0.4404], ["O", 0.4623, 0.6444, 0.7881], ["O", 0.5348, 0.9941, 0.4847], ["O", 0.4029, 0.8974, 0.927], ["O", 0.4466, 0.1997, 0.6534], ["O", 0.7505, 0.4325, 0.6458], ["Y", 0.3786, 0.0046, 0.1273], ["O", 0.8687, 0.7696, 0.3774], ["Si", 0.1659, 0.8269, 0.7405], ["Si", 0.8527, 0.5289, 0.6369], ["O", 0.5101, 0.4015, 0.2522], ["Si", 0.2447, 0.4256, 0.407], ["O", 0.1355, 0.8867, 0.6128], ["Si", 0.3296, 0.6339, 0.7522], ["O", 0.3237, 0.0829, 0.5113], ["O", 0.7368, 0.4332, 0.2122], ["O", 0.3771, 0.3731, 0.4419], ["O", 0.7387, 0.0987, 0.9531], ["Y", 0.2606, 0.7208, 0.4995], ["O", 0.3367, 0.8774, 0.4179], ["O", 0.3605, 0.3837, 0.8528], ["Y", 0.3894, 0.7224, 0.0177], ["O", 0.9791, 0.5986, 0.2858], ["O", 0.6277, 0.2744, 0.5226], ["O", 0.7082, 0.5588, 0.9021], ["O", 0.836, 0.3129, 0.928], ["Y", 0.633, 0.1358, 0.669], ["O", 0.4128, 0.0797, 0.3071], ["O", 0.3122, 0.0958, 0.9422], ["Si", 0.6209, 0.36, 0.1755], ["O", 0.0792, 0.7267, 0.7737], ["O", 0.684, 0.7151, 0.7203], ["Si", 0.8241, 0.766, 0.5124], ["O", 0.8142, 0.1598, 0.7592], ["O", 0.0797, 0.7187, 0.4559], ["O", 0.2579, 0.5917, 0.8739], ["Y", 0.9094, 0.0237, 0.8734], ["O", 0.9362, 0.0494, 0.086], ["O", 0.2171, 0.4161, 0.026], ["Y", 0.6001, 0.8154, 0.1847], ["O", 0.6355, 0.2241, 0.2246]]}, "run_times": ["r²SCAN and HSE06 on the channel's crystal in our DFT code (8 atoms): 8 s on 16 vCPUs (Intel Xeon).", "melt, quench and vibrations of the glass with PET-MAD, 6 runs (110 atoms): 1,613 to 2,934 s each on 4 vCPUs (AMD EPYC).", "r²SCAN relaxation of the glass in our DFT code, 6 runs (110 atoms): 93 to 789 s each on 16 vCPUs (AMD EPYC, Intel Xeon).", "levels of the glass in our DFT code, once with HSE06 and twice with dielectric-dependent PBE0, 6 runs (110 atoms): 239 to 396 s each on 16 vCPUs (AMD EPYC, Intel Xeon).", "melt and quench of the insulator on the channel with PET-MAD, 10 runs (279 atoms): 650 to 1,751 s each on 16 vCPUs (AMD EPYC, Intel Xeon).", "r²SCAN relaxation of the stack in our DFT code, 10 runs (375 atoms): 175 to 555 s each on 16 vCPUs (AMD EPYC, Intel Xeon)."]}